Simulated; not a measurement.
{"formula": "Mg2FeRh4Ge", "space_group": "P4/mmm", "property": "relaxed structure and formation energy", "method": {"name": "r²SCAN", "program": "dft", "known_error": "On magnetic metals in our tests, it missed measured formation enthalpies by 0.08 eV per atom and volumes by 2% on average. Its competing phases and elements may have used any of our builds. Put on one zero, their energies agreed within 0.13 meV per atom in nine of ten, but about one magnetic run in fifty ended in another state."}, "notes": ["A learned potential took the relaxation's first steps, and DFT finished it. No distortion of lower symmetry was looked for, except any that an order of spins or orbitals brings, so the crystal may be unstable against one.", "The hull is built from a list of measured and predicted phases of these elements, in the same method. Most of those were relaxed by a learned potential and then loosely by DFT, which in a few left the potential's cell as it was.", "In our tests the cohesive energies of 22 transition metals missed by 0.4 eV per atom on average, and a compound carries its elements' errors in proportion.", "The states at the Fermi level are averaged over about 0.1 eV.", "A label such as Mg1 counts that element's sites, in the structure's order.", "Our list of phases has no other structure of this formula, so none was compared.", "r²SCAN puts the magnetic metals Cr, Fe and Co too low in energy beside many of their compounds, so one that has been made can seem unstable, most of all where that element is among its competing phases. In our tests, the formation energies of CoSb, Co₂P, Zr₂Co, HfCo₂, FeGe, FeSi and Cr₃Si lay about 0.1 to 0.2 eV per atom above measured ones, but those of Pt's alloys with Cr or Fe (CrPt₃, FePt, FePt₃ and Fe₃Pt) lay about as far below.", "r²SCAN can give a metal moments that are too large, or that the real one lacks, and can choose the wrong order."], "structure": {"cell": {"a": 4.277, "c": 6.055}, "sites": [["Mg", "1a", 0, 0, 0], ["Mg", "1d", 0.5, 0.5, 0.5], ["Fe", "1b", 0, 0, 0.5], ["Rh", "4i", 0, 0.5, 0.2469], ["Ge", "1c", 0.5, 0.5, 0]], "relaxed_in": "r²SCAN", "before_relaxation": {"source": "a calculated one from the Open Quantum Materials Database", "space_group": "P4/mmm", "cell": {"a": 4.315, "c": 6.107}, "sites": [["Mg", "1a", 0, 0, 0], ["Mg", "1d", 0.5, 0.5, 0.5], ["Fe", "1b", 0, 0, 0.5], ["Rh", "4i", 0, 0.5, 0.2464], ["Ge", "1c", 0.5, 0.5, 0]]}}, "values": {"formation_energy_eV_per_atom": -0.54, "energy_above_hull_meV_per_atom": 13, "cohesive_energy_eV_per_atom": 4.76, "band_gap_eV": 0.0, "states_at_fermi_level_per_eV_per_atom": 0.2, "unenhanced_sommerfeld_coefficient_mJ_per_K2_per_mol_of_atoms": 0.48, "density_g_per_cm3": 8.83, "volume_Å3_per_atom": 13.84, "magnetic_order": "ferromagnetic", "kind_of_order_is_decided_in_this_method": true, "net_moment_μB_per_formula_unit": 4.59, "dimensions_of_bonding": 3, "is_polar": false, "nearest_neighbours_Å": {"Mg–Rh": 2.61, "Rh–Ge": 2.61, "Fe–Rh": 2.63}, "neighbours": {"Mg1": "8 Rh at 2.61 Å, 4 Ge at 3.02 Å and 2 Fe at 3.03 Å", "Mg2": "8 Rh at 2.63 Å, 4 Fe at 3.02 Å and 2 Ge at 3.03 Å", "Fe": "8 Rh at 2.63 Å and 6 Mg (4 at 3.02 and 2 at 3.03 Å)", "Rh": "4 Mg (2 at 2.61 and 2 at 2.63 Å), 2 Ge at 2.61 Å, 2 Fe at 2.63 Å and 6 Rh (1 at 2.99, 4 at 3.02 and 1 at 3.07 Å)", "Ge": "8 Rh at 2.61 Å and 6 Mg (4 at 3.02 and 2 at 3.03 Å)"}, "lowest_mixture_of_other_formulas": [{"formula": "Mg2Rh3Ge", "space_group": "P-3m1", "share_of_atoms": 0.75, "formation_energy_eV_per_atom": -0.659, "structure_is_from": "OQMD"}, {"formula": "FeRh", "space_group": "Pm-3m", "share_of_atoms": 0.25, "formation_energy_eV_per_atom": -0.235, "structure_is_from": "the Materials Project"}], "energy_above_that_mixture_meV_per_atom": 13}, "notes_on_the_results": {"notes": ["The formation energy is relative to hcp Mg, ferromagnetic bcc Fe, fcc Rh and diamond Ge."]}, "run_times": {"relaxation_and_ground_state": ["The learned potential PET-OMat, first guess at the structure, which DFT may not use (8 atoms): 6 s on 4 vCPUs (Intel Xeon).", "r²SCAN single point, 11 runs: from 10 s (8 atoms, 256 k-points, light settings) to 39 s (16 atoms, 128 k-points, spin-polarised, light settings) on 4 vCPUs (Intel Xeon), summing to 4.1 min.", "r²SCAN single point, 3 runs (spin-polarised): from 13 s (16 atoms, 384 k-points) to 36 s (32 atoms, 196 k-points) on 16 vCPUs (Intel Xeon), summing to 63 s.", "r²SCAN relaxation, 4 runs (spin-polarised): from 9 s (8 atoms, 360 k-points, 6 steps) to 1.8 min (32 atoms, 98 k-points, 6 steps) on 16 vCPUs (Intel Xeon), summing to 2.7 min.", "r²SCAN single point (16 atoms, 384 k-points, spin-polarised): 62 s on 16 vCPUs (Intel Xeon).", "r²SCAN relaxation (16 atoms, 384 k-points, spin-polarised, 4 steps): 3.8 min on 16 vCPUs (Intel Xeon).", "r²SCAN single point with band energies (8 atoms, 784 k-points, bands at 193 k-points, spin-polarised): 14 s on 16 vCPUs (Intel Xeon).", "Together these used 2.6 vCPU-hours."]}}